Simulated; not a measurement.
{"formula": "Ca3BCNBr2", "space_group": "Pnma", "property": "relaxed structure and formation energy", "method": {"name": "r²SCAN", "program": "dft", "known_error": "On compounds other than oxides and halides in our tests, it missed measured formation enthalpies by 0.06 eV per atom and volumes by 1.6% on average. Its competing phases and elements may have used any of our builds. Put on one zero, their energies agreed within 0.13 meV per atom in nine of ten, but about one magnetic run in fifty ended in another state."}, "notes": ["A learned potential took the relaxation's first steps, and DFT finished it. No distortion of lower symmetry was looked for, except any that an order of spins or orbitals brings, so the crystal may be unstable against one.", "The hull is built from a list of measured and predicted phases of these elements, in the same method. Most of those were relaxed by a learned potential and then loosely by DFT, which in a few left the potential's cell as it was.", "A label such as Ca1 counts that element's sites, in the structure's order.", "Our list of phases has no other structure of this formula, so none was compared.", "The relaxed crystal is itself among the listed phases, one from the Materials Project.", "The gap in r²SCAN is typically 20 to 30% too narrow, by our tests."], "structure": {"cell": {"a": 14.505, "b": 3.899, "c": 11.354}, "sites": [["Ca", "4c", 0.1039, 0.25, 0.1452], ["Ca", "4c", 0.3062, 0.25, 0.2961], ["Ca", "4c", 0.3564, 0.25, 0.9302], ["B", "4c", 0.2578, 0.25, 0.5963], ["C", "4c", 0.2951, 0.25, 0.715], ["N", "4c", 0.2287, 0.25, 0.4828], ["Br", "4c", 0.0606, 0.25, 0.8952], ["Br", "4c", 0.4884, 0.25, 0.1377]], "relaxed_in": "r²SCAN", "before_relaxation": {"source": "a calculated one from the Materials Project", "space_group": "Pnma", "cell": {"a": 14.547, "b": 3.924, "c": 11.439}, "sites": [["Ca", "4c", 0.1086, 0.25, 0.1425], ["Ca", "4c", 0.3073, 0.25, 0.3003], ["Ca", "4c", 0.3568, 0.25, 0.9307], ["B", "4c", 0.2563, 0.25, 0.6014], ["C", "4c", 0.2932, 0.25, 0.7197], ["N", "4c", 0.2299, 0.25, 0.4867], ["Br", "4c", 0.0556, 0.25, 0.8937], ["Br", "4c", 0.4886, 0.25, 0.139]]}}, "values": {"formation_energy_eV_per_atom": -1.413, "energy_above_hull_meV_per_atom": 0, "cohesive_energy_eV_per_atom": 4.85, "band_gap_eV": 2.54, "gap_is_direct": true, "least_direct_gap_eV": 2.54, "density_g_per_cm3": 3.28, "volume_Å3_per_atom": 20.06, "magnetic_order": "none", "dimensions_of_bonding": 3, "is_polar": false, "nearest_neighbours_Å": {"B–N": 1.36, "B–C": 1.45, "Ca–N": 2.38, "Ca–C": 2.56, "Ca–Br": 2.91}, "neighbours": {"Ca1": "2 C at 2.56 Å (99° apart), 2 B at 2.85 Å and 4 Br (1 at 2.91, 1 at 2.98 and 2 at 3.11 Å)", "Ca2": "1 N at 2.40 Å, 2 C at 2.61 Å, 3 Br (2 at 2.97 and 1 at 3.20 Å) and 2 B at 3.13 Å [1 more B at 3.48 Å]", "Ca3": "2 N at 2.38 Å, 1 C at 2.60 Å and 3 Br (1 at 3.04 and 2 at 3.08 Å) [CaN₂CBr₃ octahedron, angles 75 to 110°]", "B": "1 N at 1.36 Å and 1 C at 1.45 Å (N–B–C 176°)", "C": "1 B at 1.45 Å and 5 Ca (2 at 2.56, 1 at 2.60 and 2 at 2.61 Å)", "N": "1 B at 1.36 Å and 3 Ca (2 at 2.38 and 1 at 2.40 Å)", "Br1": "5 Ca (1 at 2.91, 2 at 2.97 and 2 at 3.11 Å)", "Br2": "5 Ca at 2.98 to 3.20 Å"}, "shortest_distances_of_other_pairs_Å": {"Ca–Ca": 3.4}, "lowest_mixture_of_other_formulas": [{"formula": "Ca9B2C4Br8", "space_group": "Cmcm", "share_of_atoms": 0.479, "formation_energy_eV_per_atom": -1.376, "structure_is_by_analogy": true}, {"formula": "Ca2BN2Br", "space_group": "R-3m", "share_of_atoms": 0.25, "formation_energy_eV_per_atom": -1.643, "structure_is_from": "our own calculations"}, {"formula": "Ca2NBr", "space_group": "R-3m", "share_of_atoms": 0.167, "formation_energy_eV_per_atom": -1.641, "structure_is_from": "the Materials Project"}, {"formula": "CaB2C2", "space_group": "I4/mcm", "share_of_atoms": 0.104, "formation_energy_eV_per_atom": -0.431, "structure_is_from": "the Materials Project"}], "energy_above_that_mixture_meV_per_atom": -24}, "notes_on_the_results": {"notes": ["Through its 2 C and 4 Br, Ca1 shares a face with 1 Ca, edges with 7 Ca, and corners with 7 Ca (Ca–Br/C–Ca 103 to 177°). Through its 2 C, 1 N and 3 Br, Ca2 shares a face with 1 Ca, edges with 5 Ca, and corners with 9 Ca (Ca–Br/C–Ca 85 to 177°). Through its 1 C, 2 N and 3 Br, Ca3 shares edges with 8 Ca, and corners with 4 Ca (Ca–Br–Ca 85 to 175°). That count leaves out B.", "The formation energy is relative to fcc Ca, α-rhombohedral B, graphite, N₂ molecules and solid Br₂.", "No moments survive from a start with parallel spins.", "The band gap is direct, at Γ."]}, "run_times": {"relaxation_and_ground_state": ["The learned potential PET-MAD, first guess at the structure, which DFT may not use (32 atoms): 13 s on 4 vCPUs (Intel Xeon).", "r²SCAN single point, 2 runs (32 atoms): 44 s (20 k-points, spin-polarised) and 60 s (72 k-points) on 4 vCPUs.", "r²SCAN relaxation (32 atoms, 20 k-points, 5 steps): 47 s on 4 vCPUs (AMD EPYC).", "r²SCAN single point with band energies, 2 runs (32 atoms, 20 k-points): 17 s (bands at 5 k-points) and 2.5 min (bands at 64 k-points) on 4 vCPUs.", "Together these used 22 vCPU-minutes."]}}